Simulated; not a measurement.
{"formula": "ZnCrVO4", "space_group": "Imma", "property": "surface energy and band edges", "of": {"face": "(0 0 1)", "terminations": ["half a plane of Zn, with 2 O at 0.94 Å beneath it as cut", "half a plane of Zn, with Cr2O4 at 1.06 Å beneath it as cut"]}, "method": {"name": "r²SCAN+U (U = 1 eV on Cr and 1 eV on V) on a slab", "program": "dft"}, "notes": ["The cut leaves half of one plane on each side, and a face that ends in a whole plane can have very different values.", "The cut breaks 5.7 Cr–O (2.00 to 2.01 Å), 5.7 V–O (2.04 Å) and 5.7 Zn–O (1.96 to 1.97 Å) bonds per nm², for the two new faces together.", "The slab's two sides differ, so its energy and stress are their means, and any pair of numbers is in the order of the terminations.", "In the slab's middle, the orbitals that have a U started from the crystal's own filling. Near its faces they went on from a thinner slab's, which had started from that too. The free atoms were slightly shaken. The outer ions' other fillings weren't searched, and one may lie lower.", "The slab is bare and stoichiometric. A learned potential (PET-OMat) chose its cut and starting positions, from which r²SCAN+U relaxed it, with its middle held.", "The remaining notes are on the crystal's structure and ground state.", "In our tests on oxides, the gap in r²SCAN with a U missed measured ones by 0.5 eV on average, and was about as often too wide as too narrow.", "r²SCAN+U can choose the wrong magnetic order, or give one to a crystal that really has none."], "caution": "Some of these results are doubtful; see the notes after them.", "values": {"mean_surface_energy_J_per_m2": null, "ionisation_energy_eV": null, "electron_affinity_eV": null}, "structure": {"cell": {"a": 5.93, "b": 5.894, "c": 8.392}, "sites": [["Zn", "4e", 0, 0.25, 0.6239], ["Cr", "4c", 0.25, 0.25, 0.25], ["V", "4a", 0, 0, 0], ["O", "8h", 0, 0.0234, 0.2421], ["O", "8i", 0.2299, 0.25, 0.0118]], "relaxed_in": "r²SCAN+U (U = 1 eV on Cr and 1 eV on V)", "starting_structure": "a calculated one from the Alexandria database", "slab": {"atoms": 140, "thickness_A": 21.0, "surface_cell": {"a": 8.36, "b": 8.36, "gamma": 89.6}}}, "ground_state": {"method": "r²SCAN+U", "program": "dft", "energy_above_hull_meV_per_atom": 5, "magnetic_order": "ferrimagnetic"}, "notes_on_the_results": {"notes": ["The slab, or the cell that it's set against, may not have kept the crystal's state of spins and orbitals. So its figures are unreliable, and none is given as a value."], "on_the_method": {"known_error": "None applies, since it gives no value."}}, "run_times": {"this_property": ["The learned potential PET-OMat, first guess at the structure, which DFT may not use (14 atoms): 8 s on 4 vCPUs (AMD EPYC).", "The learned potential PET-OMat, screening and relaxations of candidate slabs, 4 runs (at most 96 atoms): from 1.9 min (1 face) to 6.7 min (12 faces) on 16 vCPUs (AMD EPYC), summing to 14 min.", "r²SCAN+U single point, 20 runs (spin-polarised): from 16 s (28 atoms, 40 k-points) to 34 min (140 atoms, 9 k-points, cell with vacuum) on 16 vCPUs (AMD EPYC), summing to 2.1 h.", "r²SCAN+U single point, 3 runs (14 atoms, spin-polarised): from 21 s (80 k-points) to 25 s (96 k-points) on 4 vCPUs (AMD EPYC), summing to 70 s.", "r²SCAN+U single point (140 atoms, 49 k-points, spin-polarised, cell with vacuum): 41 min on 32 vCPUs (AMD EPYC).", "r²SCAN+U relaxation in a fixed cell, 12 runs (spin-polarised): from 69 s (14 atoms, 80 k-points, 6 steps) to 31 min (140 atoms, 9 k-points, cell with vacuum, 11 steps) on 16 vCPUs (AMD EPYC), summing to 84 min.", "r²SCAN+U relaxation in a fixed cell (70 atoms, 49 k-points, spin-polarised, cell with vacuum, 12 steps): 16 min on 32 vCPUs (AMD EPYC).", "r²SCAN+U single point, out of memory (70 atoms, 100 k-points, spin-polarised, cell with vacuum): 31 s on 32 vCPUs (AMD EPYC).", "r²SCAN+U single point with band energies (140 atoms, 16 k-points, bands at 20 k-points, spin-polarised, cell with vacuum): 10 min on 16 vCPUs (AMD EPYC).", "r²SCAN+U single point with band energies (14 atoms, 48 k-points, bands at 1 k-point, spin-polarised): 14 s on 4 vCPUs (AMD EPYC).", "HSE06 single point with band energies (14 atoms, 48 k-points, bands at 4 k-points, spin-polarised): 50 s on 16 vCPUs (AMD EPYC).", "Together these used 94 vCPU-hours.", "These runs were for 6 cuts of its faces together."]}}